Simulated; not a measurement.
{"material": "amorphous C₆₇Si₂₂H₁₁ at 2.117 g/cm³", "family": "covalent amorphous films", "design": {"base": "C", "second": "Si", "second_percent": 22, "third": "H", "third_percent": 11, "fourth": null, "fourth_percent": 0, "packing": 77}, "nominal_atomic_percent": {"C": 67.0, "H": 11.0, "Si": 22.0}, "method": "One cell of this glass, which learned potentials quenched from the melt and DFT then relaxed. One cell's values scatter about the glass's. Springs hindered gas molecules from forming while it was hot, and where there is Si they also hinder any O from bonding to C or H. The density is an input. So fast a quench leaves far more dangling bonds than a real film has, and the composition may really crystallise or unmix. VASP then calculated the cells in r²SCAN+rVV10 at one k-point, without spin. A cell counts as relaxed if no force is over 0.15 eV/Å. A learned potential proposes how the ions follow a strain or a field, and directions in which it slides are pinned. That can leave one cell's modulus a fifth too high. The moduli are Voigt's averages, an upper bound. Neighbours are counted within 0.4 Å of the sum of their covalent radii but not across four-membered rings, and their means are over the atoms other than hydrogen. The mean bond length averages each kind of bond's median, and leaves out bonds to hydrogen. The formation energy is from the elements' crystals and molecules, whose runs had their own cutoff and k-meshes, with no correction. The electrons' responses are plain r²SCAN's. The spectrum is of independent electrons on a finer mesh, with the empty bands raised by HSE06's shift. The index is at 633 nm, from ε∞ in a finite field, with that spectrum's dispersion. A defect's absorption can pull a cell's index below √ε∞.", "check_against_measurements": {"summary": "Against measurements on deposited films, at their measured densities, this method's mean error, and its root-mean-square error in a change, were: Young's modulus 15% high and 31% (9 cases, and 4 with no value); index 31% high and 76% (10 cases, and 7 with no value); dielectric constant κ 4% low and 23% (13 cases, and 1 with no value). Over amorphous materials of all sorts, they were 1% high and 2% for 50 bond lengths, and 1% high and 13% for 53 coordination numbers. The index did no better than predicting no change. No formation energy or thermal conductivity was compared.", "properties": {"Young's modulus": {"bar": "missed, with an error in a change of 31%, against a bar of 22% and 143% for predicting no change", "least_change_taken_as_resolved": "37%"}, "dielectric constant κ": {"bar": "missed, with an error in a change of 23%, against a bar of 15% and 40% for predicting no change", "least_change_taken_as_resolved": "27%"}, "mean bond length": {"bar": "missed, with an error in a change of 2.7% among films, against a bar of 2% and 22% for predicting no change", "least_change_taken_as_resolved": "4%"}, "mean coordination number": {"bar": "missed, with an error in a change of 13% (15% among films), against a bar of 10% and 69% for predicting no change", "least_change_taken_as_resolved": "17%"}}, "failed": {"refractive index": "an error in a change of 76%, against a bar of 3.5% and 18% for predicting no change"}}, "atoms_in_the_cell": {"C": 73, "H": 12, "Si": 24}, "density_g_per_cm3": 2.117, "youngs_modulus_gpa": 127.268, "mean_coordination": 3.237, "mean_bond_length_angstrom": 1.712, "formation_energy_ev_per_atom": 0.497, "pressure_gpa": -0.801, "bulk_modulus_gpa": 90.468, "shear_modulus_gpa": 50.282, "hse06_gap_between_levels_at_gamma_ev": 0.327, "failures": ["It gave no response to a field. Its gap in r²SCAN is under 0.25 eV, which is too narrow for a finite field."], "structure_from_the_learned_potential": {"cubic_cell_side_angstrom": 10.703, "positions_angstrom": {"C": [[9.379, 8.649, 7.924], [4.39, 10.215, 3.781], [5.133, 7.203, 5.119], [0.016, 4.976, 3.965], [6.422, 10.433, 6.765], [9.845, 2.334, 7.641], [7.016, 7.966, 7.607], [9.812, 8.281, 6.574], [3.445, 4.3, 3.353], [1.424, 0.618, 3.721], [9.328, 2.232, 6.284], [3.648, 2.611, 1.103], [7.306, 2.79, 1.142], [7.926, 0.99, 4.472], [5.285, 6.366, 8.247], [4.197, 8.305, 5.244], [1.477, 0.856, 5.007], [8.045, 8.296, 8.425], [10.449, 4.364, 5.209], [2.806, 4.243, 4.708], [6.22, 7.372, 4.398], [5.999, 10.268, 5.442], [10.417, 2.885, 10.423], [8.289, 1.219, 5.989], [7.883, 7.194, 2.585], [2.621, 9.641, 9.672], [7.905, 0.954, 8.419], [4.252, 7.445, 0.732], [6.532, 0.319, 4.332], [4.75, 9.598, 4.985], [4.046, 5.598, 8.646], [9.814, 8.708, 2.704], [7.554, 0.608, 7.036], [1.707, 0.638, 6.224], [0.619, 4.739, 6.388], [8.055, 4.007, 1.452], [7.35, 7.699, 3.803], [7.251, 0.625, 9.59], [6.388, 5.348, 8.159], [8.978, 8.334, 5.574], [5.298, 6.841, 0.95], [2.592, 3.382, 7.013], [10.064, 4.616, 2.69], [4.489, 4.276, 8.839], [4.898, 3.34, 1.587], [9.087, 1.776, 8.659], [4.701, 3.705, 3.058], [9.031, 9.55, 3.588], [1.064, 5.875, 7.028], [8.773, 3.881, 2.618], [5.649, 3.646, 3.98], [0.609, 3.299, 9.41], [5.881, 4.159, 8.569], [2.101, 9.513, 1.601], [5.615, 7.692, 8.012], [3.377, 3.94, 5.979], [1.214, 3.56, 7.051], [8.31, 8.612, 4.493], [9.035, 0.227, 3.679], [9.583, 3.188, 5.281], [1.989, 0.138, 7.38], [8.308, 5.182, 0.588], [0.322, 3.008, 8.045], [3.705, 1.27, 0.96], [6.041, 2.434, 1.359], [9.251, 7.486, 2.296], [2.61, 4.897, 2.409], [10.321, 9.217, 8.749], [9.391, 2.069, 10.006], [5.541, 0.247, 3.292], [7.794, 5.392, 7.643], [1.91, 3.929, 9.709], [6.653, 3.64, 4.786]], "H": [[1.184, 1.032, 0.088], [7.176, 7.931, 6.532], [4.431, 4.085, 6.165], [7.868, 5.812, 6.638], [6.421, 3.222, 8.61], [1.938, 3.583, 4.585], [8.16, 4.365, 7.596], [4.854, 6.21, 5.468], [8.284, 4.955, 10.227], [5.008, 4.281, 1.031], [6.628, 3.954, 5.827], [8.493, 5.958, 8.259]], "Si": [[8.126, 1.345, 0.332], [0.884, 6.867, 10.49], [7.12, 6.637, 1.0], [1.384, 9.332, 8.273], [2.349, 0.167, 0.36], [5.304, 9.59, 8.109], [10.529, 0.954, 2.713], [6.161, 10.049, 10.263], [7.791, 8.375, 10.292], [3.241, 2.912, 8.737], [2.102, 5.612, 8.731], [5.423, 0.685, 1.468], [9.946, 6.0, 1.326], [0.952, 7.712, 6.574], [0.17, 3.054, 1.581], [3.43, 0.296, 8.517], [2.604, 9.896, 3.292], [2.37, 7.985, 4.704], [2.678, 8.297, 0.329], [0.247, 9.681, 1.622], [1.757, 5.741, 3.852], [8.221, 2.88, 4.091], [2.253, 3.839, 0.927], [10.024, 8.812, 10.475]]}}, "structure_relaxed_by_dft": {"cubic_cell_side_angstrom": 10.703, "positions_angstrom": {"C": [[9.373, 8.69, 7.957], [4.389, 10.299, 3.778], [5.12, 7.214, 5.174], [0.008, 5.003, 3.971], [6.47, 10.4, 6.774], [9.869, 2.328, 7.646], [7.039, 7.964, 7.612], [9.826, 8.305, 6.611], [3.491, 4.487, 3.307], [1.405, 0.763, 3.738], [9.354, 2.222, 6.293], [3.646, 2.632, 1.103], [7.302, 2.765, 1.136], [7.951, 0.977, 4.503], [5.305, 6.388, 8.247], [4.182, 8.324, 5.144], [1.445, 1.011, 5.045], [8.047, 8.298, 8.446], [10.445, 4.396, 5.223], [2.835, 4.376, 4.661], [6.243, 7.35, 4.49], [6.026, 10.255, 5.447], [10.442, 2.917, 10.413], [8.332, 1.194, 6.008], [7.871, 7.182, 2.602], [2.623, 9.652, 9.683], [7.94, 0.936, 8.448], [4.253, 7.464, 0.774], [6.559, 0.311, 4.342], [4.758, 9.619, 4.985], [4.064, 5.63, 8.655], [9.831, 8.687, 2.747], [7.596, 0.572, 7.057], [1.695, 0.743, 6.251], [0.624, 4.761, 6.399], [8.02, 3.996, 1.47], [7.353, 7.683, 3.845], [7.308, 0.605, 9.629], [6.396, 5.357, 8.109], [9.017, 8.349, 5.593], [5.296, 6.838, 0.976], [2.618, 3.387, 6.937], [10.07, 4.599, 2.683], [4.501, 4.296, 8.804], [4.895, 3.345, 1.587], [9.109, 1.781, 8.675], [4.707, 3.791, 3.022], [9.042, 9.54, 3.612], [1.075, 5.886, 7.075], [8.711, 3.913, 2.652], [5.578, 3.512, 3.966], [0.633, 3.315, 9.392], [5.885, 4.162, 8.508], [2.09, 9.574, 1.633], [5.643, 7.714, 8.02], [3.393, 4.022, 5.936], [1.232, 3.55, 7.002], [8.325, 8.594, 4.516], [9.031, 0.224, 3.684], [9.599, 3.199, 5.295], [1.978, 0.178, 7.399], [8.289, 5.167, 0.585], [0.342, 3.007, 8.029], [3.692, 1.28, 0.954], [6.033, 2.423, 1.362], [9.23, 7.462, 2.324], [2.616, 5.025, 2.365], [10.283, 9.268, 8.798], [9.414, 2.09, 10.011], [5.553, 0.255, 3.281], [7.788, 5.386, 7.545], [1.947, 3.94, 9.684], [6.508, 3.242, 4.821]], "H": [[1.143, 1.043, 0.034], [7.218, 7.922, 6.54], [4.442, 4.203, 6.149], [7.849, 5.861, 6.56], [6.428, 3.221, 8.518], [1.995, 3.686, 4.503], [8.106, 4.347, 7.42], [4.865, 6.279, 5.674], [8.278, 4.944, 10.218], [5.021, 4.276, 1.006], [6.271, 2.461, 5.556], [8.528, 5.889, 8.174]], "Si": [[8.21, 1.311, 0.403], [0.89, 6.88, 10.533], [7.111, 6.61, 1.012], [1.331, 9.441, 8.322], [2.322, 0.206, 0.357], [5.353, 9.597, 8.14], [10.517, 0.983, 2.712], [6.197, 10.035, 10.302], [7.785, 8.353, 10.318], [3.257, 2.935, 8.683], [2.119, 5.648, 8.76], [5.409, 0.686, 1.456], [9.924, 5.982, 1.336], [0.959, 7.721, 6.64], [0.197, 3.112, 1.577], [3.466, 0.212, 8.468], [2.588, 10.05, 3.316], [2.311, 8.069, 4.687], [2.681, 8.328, 0.376], [0.238, 9.693, 1.66], [1.708, 5.841, 3.794], [8.208, 2.928, 4.124], [2.277, 3.882, 0.912], [10.031, 8.782, 10.515]]}}, "run_times": ["melt and quenches on learned NEPs in LAMMPS, and an anneal on PET-MAD-S 1.6, 6 runs (109 atoms): 5,145 to 5,301 s each on 4 vCPUs (AMD EPYC).", "r²SCAN+rVV10 relaxation in VASP, 5 runs (109 atoms): 280 to 1,528 s each on 16 vCPUs (AMD EPYC, Intel Xeon).", "a step, with no result, 3 runs: 47 to 96 s each on 16 vCPUs (AMD EPYC, Intel Xeon).", "r²SCAN+rVV10 elastic constants in VASP, 5 runs (109 atoms): 721 to 1,153 s each on 16 vCPUs (AMD EPYC).", "HSE06 levels in VASP, 3 runs (109 atoms): 94 to 114 s each on 16 vCPUs (AMD EPYC).", "r²SCAN optical spectrum in VASP, 3 runs (109 atoms): 456 to 596 s each on 16 vCPUs (AMD EPYC, Intel Xeon)."]}